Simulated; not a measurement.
{"formula": "CsCu2Cl3", "space_group": "Cmcm", "property": "band gap", "method": {"name": "HSE06, without phonons or spin–orbit coupling, but for the values that name the coupling", "program": "dft", "known_error": "In our tests on 80 compounds of Cu or Ag, HSE06 missed the measured gap by 0.35 eV on average, and was usually too narrow."}, "notes": ["The remaining notes are on the crystal's structure and ground state.", "A real form can lie above another if it is made at high pressure or temperature. DFT can also misrank two forms, as r²SCAN puts rutile above anatase, and hcp Co above bcc.", "r²SCAN binds monovalent Cu in halides too weakly against divalent Cu and the metal, by 0.3 to 0.5 eV for each Cu atom in our tests against measurement. So it makes the real CuCl, CuBr and CuI unstable, and halides with less Cu too stable."], "caution": "The crystal's structure or ground state is in some doubt; see the notes after the results.", "structure": {"cell": {"a": 9.677, "b": 11.539, "c": 5.308}, "sites": [["Cs", "4c", 0, 0.1798, 0.25], ["Cu", "8e", 0.3352, 0, 0], ["Cl", "4c", 0, 0.6112, 0.25], ["Cl", "8g", 0.2177, 0.8745, 0.25]], "relaxed_in": "r²SCAN+rVV10", "starting_structure": "a measured one from the Crystallography Open Database"}, "values": {"band_gap_eV": 3.7, "gap_type": "direct", "valence_top_at": "Γ", "conduction_bottom_at": "Γ", "least_direct_gap_eV": 3.7, "band_gap_with_spin_orbit_eV": 3.68}, "measured": ["The measured optical gap is 4.33 eV, the peak of the lowest exciton band, at 90 K, by optical absorption, on a film, taken here to be of the form with space group Cmcm (Kovalenko et al., Low Temperature Physics, 2023).", "A measured optical gap includes the effect of vibrations, which usually narrow it, by as much as 1 eV in the widest gaps. The exciton's binding lowers it too, and only some calculations include that. It can lie above a calculated one where the gap is indirect or forbidden, or where it is read from a Tauc plot, which depends on the kind of transition that is assumed."], "ground_state": {"method": "r²SCAN+rVV10", "program": "dft", "energy_above_hull_meV_per_atom": 32, "band_gap_eV": 2.27, "magnetic_order": "none"}, "notes_on_the_results": {"notes": ["The gap with spin–orbit coupling is HSE06's, less the 0.02 eV that the coupling takes from the gap in r²SCAN on this structure.", "The remaining notes are on the crystal's structure and ground state.", "Its volume ends 6% smaller than in the measured structure from which it began, which is beyond the usual error.", "The crystal lies 32 meV per atom above another structure of this formula, one built by analogy with a form of CsCu₂BrCl₂, in space group P-1."]}, "run_times": {"this_property": ["HSE06 single point with band energies (12 atoms, 45 k-points, bands at 5 k-points): 33 s on 16 vCPUs (AMD EPYC).", "r²SCAN single point, 2 runs (12 atoms): 9 s (32 k-points) and 21 s (128 k-points) on 4 vCPUs (AMD EPYC).", "r²SCAN single point with band energies, 2 runs (12 atoms, 32 k-points): 10 s (bands at 4 k-points) and 27 s (bands at 56 k-points) on 4 vCPUs (AMD EPYC).", "r²SCAN+SOC single point with band energies (12 atoms, 32 k-points, with a search for the band edges over many further k-points): 18 s on 16 vCPUs (AMD EPYC).", "Together these used 18 vCPU-minutes.", "Of these, the runs added for a study of the band edges with spin–orbit coupling (methods run: r²SCAN, r²SCAN+SOC) used 9.3 vCPU-minutes.", "A calculation may also rest on runs that weren't added for it."]}}